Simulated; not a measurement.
{"formula": "RbZn(HSeO3)2Cl", "space_group": "P2/c", "property": "point defect", "of": {"defect": "interstitial O"}, "method": {"name": "DD-RSH-CAM supercell at one k-point, with the atoms held where r²SCAN left them after a search in PBEsol, and corrected for its size", "program": "VASP 6.6.1, with our DFT code for the band gap and the permittivities, and pydefect 0.10.1 for the correction"}, "notes": ["Charges from +2 to −2 were calculated, in a supercell of 104 atoms whose images lie 12.3 Å apart. There, at one mean-value k-point, away from Γ, VASP relaxed 18 defect structures with PBEsol, and then, with r²SCAN, the best at each charge that the defect held. A relaxation stops, often at its first step in the second functional, once it is predicted to gain under 4 meV more in the first or 8 meV in the second, and that gain is counted. One that runs out of steps may have up to 50 meV left. The size correction (after Kumagai and Oba) uses a static permittivity of 4.5 to 8.0 by axis.", "Each charge's spin was chosen at a k-point that splits degenerate levels, and in PBEsol unless another came close there, so a higher one may be the true one. Only its likeliest places were calculated, so a lower one may have been missed. Only the nearest neighbours are listed, so longer bonds may be left out.", "The remaining notes are on the crystal's structure and ground state.", "The gap in r²SCAN is typically 20 to 30% too narrow, by our tests."], "caution": "Some of these results are doubtful; see the notes after them.", "values": {"host_band_gap_eV": 8.04, "stable_charges": [2, 0, -2], "transition_levels": [{"charges": "+2/0", "above_valence_band_eV": 2.33, "below_conduction_band_eV": 5.71}, {"charges": "0/-2", "above_valence_band_eV": 4.35, "below_conduction_band_eV": 3.69}]}, "structure": {"cell": {"a": 6.426, "b": 6.157, "c": 10.733, "beta": 103.28}, "sites": [["Rb", "2e", 0, 0.1628, 0.25], ["Zn", "2f", 0.5, 0.5605, 0.25], ["H", "4g", 0.0687, 0.341, 0.589], ["Se", "4g", 0.2954, 0.311, 0.9886], ["Cl", "2f", 0.5, 0.9338, 0.25], ["O", "4g", 0.0326, 0.2155, 0.926], ["O", "4g", 0.2463, 0.4523, 0.1157], ["O", "4g", 0.3135, 0.491, 0.3835]], "relaxed_in": "r²SCAN", "starting_structure": "a measured one from the Crystallography Open Database"}, "ground_state": {"method": "r²SCAN", "program": "our DFT code", "energy_above_hull_meV_per_atom": 0, "magnetic_order": "none"}, "notes_on_the_results": {"notes": ["VASP then ran DD-RSH-CAM on six of the defect's structures and on the perfect cell, with the atoms held. Those are the states that were stable in r²SCAN or might become so, and the hybrid hasn't tested any other charge. The valence-band top is the perfect cell's highest level, moved by r²SCAN's step from its k-point to the true top, and the gap of 8.0 eV is DD-RSH-CAM's by our DFT code. DD-RSH-CAM's share of exact exchange falls from 100% at short range to 36% at long range, which is the inverse of the crystal's electronic permittivity, and is half way between at 0.4 Å.", "As the Fermi level rises through the gap, the defect's charge goes from +2 to 0, then −2. (+2/0) lies 2.33 eV above the valence-band top and 5.71 eV below the conduction-band bottom. It takes more than one electron at once (negative U), and there the charge +1 lies 0.12 eV higher. (0/−2) lies 4.35 eV above the valence-band top and 3.69 eV below the conduction-band bottom. It takes more than one electron at once (negative U), and there the charge −1 lies 0.10 eV higher.", "Counting from the valence-band top, the study from r²SCAN's energies, in HSE06's gap of 5.9 eV, has (+2/+1) at 0.76 eV; (+1/0) at 1.08 eV; (0/−1) unsettled at 1.97 eV; (−1/−2) at 3.38 eV. That puts (+2/+1) 5.14 eV, (+1/0) 4.82 eV and (−1/−2) 2.53 eV below HSE06's conduction-band bottom. That study's energy at a charge of −1 isn't plain r²SCAN's, whose self-interaction tends to spread a carrier. The trapped hole's energy is taken from its orbital, as calculated in the same structure without that carrier.", "At a charge of −2, it has 1 Se at 1.64 Å, and one Cl atom has moved 0.8 Å away from it. At a charge of 0, it has 1 H at 1.00 Å. At a charge of +2, with two unpaired electrons and 97% of the atoms' spin on two O, it has 1 O at 1.23 Å, and one H atom has moved 0.9 Å away from it.", "At a charge of +2, DD-RSH-CAM leaves a force of 4.3 eV/Å, net of any in the perfect cell, on an atom, so that state might gain up to some tenths of an eV by relaxing. With self-interaction taken out, the study in r²SCAN traps a hole 3.38 eV from the valence-band top, at a charge of −1. Methods can differ by half an eV or more on such a carrier, even on one structure.", "In the study in r²SCAN, the last hole at a charge of +2 is bound hardly more deeply, if at all, than one that traps itself in the perfect crystal, which gains 0.80 eV with its self-interaction avoided. So it may belong or pass to the host, and that charge may not be stable. In our tests on nine oxides of Zn, Cd or main-group metals, DD-RSH-CAM's gap was always wider than the measured one, by 0.7 eV on average. So this gap may be too wide, and levels may lie nearer one edge or both than is given."], "on_the_method": {"known_error": "This sort of defect wasn't checked systematically, but donors' levels deeper than 0.1 eV were 0.4 eV from measured ones on average, and anion vacancies' 0.2 eV."}}, "run_times": {"this_property": ["Our DFT code, r²SCAN DFPT permittivity and Born charges with their ground state (26 atoms, 24 k-points, further k-points of its own for the field's response): 22 s on 16 vCPUs (AMD EPYC).", "Our DFT code, RPA@r²SCAN dielectric matrix at one q-point with its ground state (26 atoms, 2 k-points, 1,724 empty bands, 150 eV screening cutoff): 92 s on 16 vCPUs (Intel Xeon).", "Our DFT code, DD-RSH-CAM single point (26 atoms, 12 k-points): 2.5 min on 16 vCPUs (Intel Xeon).", "Our DFT code, DD-RSH-CAM's screened stand-in single point with band energies (26 atoms, 12 k-points, bands at 1 k-point): 1.8 min on 16 vCPUs (Intel Xeon).", "Our DFT code, r²SCAN single point (26 atoms, 24 k-points): 14 s on 4 vCPUs (Intel Xeon).", "Our DFT code, HSE06 single point with band energies (26 atoms, 12 k-points, bands at 1 k-point): 61 s on 16 vCPUs (Intel Xeon).", "Our DFT code, r²SCAN single point with band energies (26 atoms, 48 k-points, bands at 4 k-points): 13 s on 16 vCPUs (Intel Xeon).", "Our DFT code, r²SCAN DFPT Γ-point phonons, permittivity and Born charges with their ground state (26 atoms, 24 k-points, further k-points of its own for the field's response): 77 s on 16 vCPUs (Intel Xeon).", "pydefect, finite-size charge corrections, 27 runs: 2 to 5 s each on 4 vCPUs, summing to 77 s.", "Its runs, timed or not, include those on the perfect crystal, and the semilocal search for the defect's structures."]}}